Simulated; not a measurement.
{"formula": "C19H16N4S", "space_group": "P-1", "property": "effective masses", "method": {"name": "r²SCAN+rVV10 without spin–orbit coupling or phonons, as the bare bands' conductivity masses, averaged over each edge's carriers at 300 K", "program": "The DFT code and BoltzTraP2 26.3.1"}, "notes": ["A carrier's mass is the harmonic mean over directions.", "The distance to the next band is the least at one k-point, among the states within 0.1 eV of the edge.", "A density-of-states mass gives the effective density of states at 300 K, and can lie under the conductivity mass where a band isn't parabolic.", "Coordinates of k are in the reciprocal axes of the conventional cell."], "caution": "The crystal's structure or ground state is in some doubt; see the notes after the results.", "structure": {"cell": {"a": 8.809, "b": 8.992, "c": 10.876, "alpha": 105.61, "beta": 106.19, "gamma": 101.03}, "sites": [["C", "2i", 0.0243, 0.4545, 0.2782], ["C", "2i", 0.0135, 0.7126, 0.2392], ["C", "2i", 0.0591, 0.7582, 0.6526], ["C", "2i", 0.0658, 0.3917, 0.3854], ["C", "2i", 0.0901, 0.8732, 0.5915], ["C", "2i", 0.1057, 0.6111, 0.2776], ["C", "2i", 0.0935, 0.8683, 0.253], ["C", "2i", 0.1671, 0.7821, 0.7839], ["C", "2i", 0.1898, 0.6486, 0.958], ["C", "2i", 0.1904, 0.1757, 0.0991], ["C", "2i", 0.2243, 0.0097, 0.6642], ["C", "2i", 0.2785, 0.668, 0.3278], ["C", "2i", 0.2649, 0.9248, 0.3057], ["C", "2i", 0.3003, 0.9187, 0.8578], ["C", "2i", 0.3274, 0.0331, 0.796], ["C", "2i", 0.3529, 0.3013, 0.1617], ["C", "2i", 0.3571, 0.8239, 0.3422], ["C", "2i", 0.3788, 0.5046, 0.6942], ["C", "2i", 0.4187, 0.4085, 0.1083], ["H", "2i", 0.01, 0.8565, 0.4904], ["H", "2i", 0.0211, 0.9473, 0.2268], ["H", "2i", 0.1202, 0.327, 0.7929], ["H", "2i", 0.1165, 0.5467, 0.9717], ["H", "2i", 0.1185, 0.1887, 0.0052], ["H", "2i", 0.12, 0.1857, 0.1679], ["H", "2i", 0.2034, 0.0537, 0.0739], ["H", "2i", 0.1955, 0.7595, 0.0337], ["H", "2i", 0.2474, 0.1024, 0.6197], ["H", "2i", 0.3141, 0.6373, 0.9726], ["H", "2i", 0.3273, 0.0475, 0.3194], ["H", "2i", 0.3499, 0.5899, 0.3572], ["H", "2i", 0.3791, 0.935, 0.9594], ["H", "2i", 0.3607, 0.4094, 0.0066], ["H", "2i", 0.4291, 0.1427, 0.8502], ["H", "2i", 0.4906, 0.8675, 0.3828], ["N", "2i", 0.1144, 0.6517, 0.8225], ["N", "2i", 0.2011, 0.4736, 0.4966], ["N", "2i", 0.2329, 0.4126, 0.5915], ["N", "2i", 0.4322, 0.4816, 0.8108], ["S", "2i", 0.4874, 0.3356, 0.3227]], "relaxed_in": "r²SCAN+rVV10", "starting_structure": "a measured one from the Crystallography Open Database"}, "values": {"electron_mass_mₑ": 13, "electron_masses_by_direction_mₑ": {"at 6° from a": 5.9, "at 11° from the normal to the ac plane": 31, "at 17° from c": 32}, "electron_density_of_states_mass_mₑ": 9.2, "effective_density_of_conduction_states_at_300_K_per_cm3": 7.1e+20, "conduction_bottom_at": "near k = (0.41, 0.22, −0.29)", "distance_to_the_next_conduction_band_eV": 0.07, "hole_mass_mₑ": 7.9, "hole_masses_by_direction_mₑ": {"at 28° from [111]": 4.1, "at 20° from c": 12, "at 19° from [1−1−1]": 20}, "hole_density_of_states_mass_mₑ": 6.5, "effective_density_of_valence_states_at_300_K_per_cm3": 4.2e+20, "valence_top_at": "zone-boundary point k = (−0.5, 0.5, 0.5)", "distance_to_the_next_valence_band_eV": 0.07}, "ground_state": {"method": "r²SCAN+rVV10", "program": "dft", "energy_above_hull_meV_per_atom": 228, "magnetic_order": "none"}, "notes_on_the_results": {"notes": ["The conduction band comes within 0.02 eV of its bottom at the zone-boundary point k = (−0.5, 0.5, 0.5) too.", "The remaining notes are on the crystal's structure and ground state.", "Its volume ends 7% smaller than in the measured structure from which it began. The calculation leaves out thermal and zero-point expansion.", "In our tests on crystals of molecules, so narrow a gap in r²SCAN+rVV10 was typically 25 to 40% narrower than HSE06's, which may itself be too narrow."], "on_the_method": {"known_error": "We have no test on crystals of molecules or on bands as narrow as its electrons' and holes', whose masses depend strongly on the functional, and whose real carriers often hop as small polarons."}}, "run_times": {"this_property": ["r²SCAN+rVV10 single point with band energies, 5 runs (80 atoms, 18 k-points): from 32 s (bands at 1 k-point) to 2.0 min (bands at 320 k-points) on 16 vCPUs (Intel Xeon), summing to 6.5 min.", "BoltzTraP2, band interpolation and Boltzmann transport (80 atoms, 4 bands, 245 irreducible k-points): 3 s on 4 vCPUs (AMD EPYC).", "Together these used 1.7 vCPU-hours."]}}